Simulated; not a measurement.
{"material": "monolayer PtSe₂ on In(001)", "family": "contacts to monolayer semiconductors", "design": {"channel": "PtSe2", "contact": "In", "face": "(001)"}, "system": "monolayer PtSe₂ on In(001)", "channel": "PtSe₂", "contact": "In", "contact_structure": "body-centred tetragonal", "contact_face": "(001)", "method": "One unstrained sheet on a slab of the contact, relaxed in r²SCAN+rVV10 by our DFT code, with 0.1 eV of Gaussian smearing, from a structure that the learned potential PET-MAD had chosen and relaxed. The Fermi level and the electrostatic potential are from r²SCAN+rVV10 single points in our DFT code. The work of separation is from r²SCAN+rVV10 single points on the whole and its two parts, in our DFT code. The free sheet's HSE06 band edges, from our DFT code, with corrections for spin–orbit coupling and the k-mesh from r²SCAN+rVV10 in VASP 6.6.1 (our patched build), are placed by the electrostatic potential at the sheet's innermost atoms. The values are the cells' weighted mean. The sheet can shift the work function even of this contact's underside, so that is taken from a single point on each bare slab, with the contact's atoms left in place, in r²SCAN+rVV10 in our DFT code. The change in the vacuum level is counted from that bare underside too, so it includes any change that the sheet makes by moving the contact's top atoms.", "check_against_measurements": {"summary": "Against published spectra of 18 monolayers on clean conductors (such as those of Bruix et al.), hole barriers were 0.20 eV off (root mean square, and 0.64 at worst), and the change from one channel to another 0.13 eV off, while three monolayer transistors' electron barriers (Xing et al. and Liu et al.) were 0.16 to 0.63 eV under the calculated ones. The change from one contact to another is much less sure: in those spectra it was 0.23 eV off, no better than predicting no change (0.20), and in devices, mostly of thicker flakes that were calculated as one sheet, it was 0.34 eV off against 0.42, a gain that rests on one laboratory's series, with only 5 of 14 large calculated changes measured at half their size or more. One more measured contact gave no result, as its relaxation didn't settle. A later comparison, with one spectrum each of MoSSe, WSSe, PtTe₂, phosphorene, arsenene and PbI₂ (such as that of Sakano et al.), was worse: their hole barriers were 0.38 eV off (0.73 for phosphorene), and a change of channel 0.41 eV, against 0.73 for predicting none. Beyond those, only the dichalcogenides of Mo and W, PtSe₂, InSe and GaSe were compared. The other properties, the metallic compounds and most of the other contacts weren't.", "properties": {"electron barrier": {"bar": "missed, with an error of 0.23 eV in a change of contact in spectra, against 0.20 for predicting no change, though it met the bar in devices and, over all the spectra, for a change of channel", "least_change_taken_as_resolved": "0.45 eV"}, "hole barrier": {"bar": "missed, with an error of 0.23 eV in a change of contact in spectra, against 0.20 for predicting no change, though it met the bar in devices and, over all the spectra, for a change of channel", "least_change_taken_as_resolved": "0.45 eV"}}, "failed": {"a barrier's change between two contacts, against spectra": "an error in a change of 0.23 eV, against a bar of 0.40 and 0.20 for predicting no change, though it beat that against devices"}}, "limits": "This is an ideal, clean and static contact to an undoped sheet, unlike a metal that is evaporated straight onto one. The free sheet's edges are moved rigidly, which leaves out the contact's screening of the gap and the mixing of their states. Barriers read from transistors can be far lower. Only pure Fe, Co and Ni have spin, and no charge density wave is looked for, though a contact's free top layer can relax into one. A thin slab's work function and the change in its vacuum level swing with its thickness, and the sheet can settle differently on each slab. Here the two slabs' changes are 0.03 eV apart (0.8% of the work function).", "definitions": "The electron barrier is the sheet's conduction edge less the Fermi level, and the hole barrier the Fermi level less its valence edge. The spacing is between the two facing planes of atoms. The work of separation parts the two without letting either relax.", "free_sheet": {"structure": "1T", "lattice_A": [3.684, 3.684], "ionisation_energy_eV": 5.874, "electron_affinity_eV": 4.133}, "values": {"electron_barrier_eV": null, "hole_barrier_eV": null, "work_function_of_slab_underside_eV": 3.957, "vacuum_level_change_on_adding_sheet_eV": 0.793, "rigid_work_of_separation_J_per_m2": 0.525, "spacing_between_outer_planes_A": 2.901}, "cells": [{"contact_thickness": "4 planes", "contact_strains": [0.0043, -0.006], "area_A2": 82.29, "weight": 0.5, "values": {"electron_barrier_eV": null, "hole_barrier_eV": null, "work_function_of_slab_underside_eV": 3.946, "vacuum_level_change_on_adding_sheet_eV": 0.809, "rigid_work_of_separation_J_per_m2": 0.51, "spacing_between_outer_planes_A": 2.907}, "largest_force_eV_per_A": 0.013, "structure_from_learned_potential": {"cell_A": [[0.0, 6.382, 0.0], [-12.896, -3.191, 0.0], [0.0, 0.0, 27.091]], "symbols": ["Pt", "Se", "Se", "Pt", "Se", "Se", "Pt", "Se", "Se", "Pt", "Se", "Se", "Pt", "Se", "Se", "Pt", "Se", "Se", "Pt", "Se", "Se", "In", "In", "In", "In", "In", "In", "In", "In", "In", "In", "In", "In", "In", "In", "In", "In", "In", "In", "In", "In", "In", "In", "In", "In", "In", "In", "In", "In", "In", "In", "In", "In"], "positions_A": [[-17.991, 4.517, 18.745], [-17.985, 6.639, 20.089], [-16.148, 5.585, 17.423], [-14.302, 4.517, 18.744], [-14.308, 6.638, 20.088], [-12.464, 5.586, 17.422], [-16.146, 7.709, 18.744], [-16.147, 9.834, 20.081], [-14.302, 8.778, 17.399], [-10.615, 4.517, 18.749], [-10.626, 6.64, 20.091], [-8.782, 5.587, 17.415], [-12.466, 7.709, 18.749], [-12.462, 9.835, 20.086], [-10.618, 8.776, 17.412], [-6.931, 4.519, 18.75], [-6.938, 6.644, 20.088], [-5.1, 5.588, 17.401], [-8.783, 7.708, 18.75], [-8.774, 9.832, 20.091], [-6.936, 8.778, 17.423], [-0.003, -0.178, 14.547], [-3.22, -0.172, 14.516], [-6.434, -0.182, 14.549], [-9.662, -0.2, 14.545], [-0.004, 3.025, 14.538], [-3.226, 3.031, 14.537], [-6.445, 3.02, 14.538], [-9.674, 2.989, 14.545], [-1.612, 4.786, 11.967], [-4.836, 4.786, 11.967], [-8.06, -1.595, 11.967], [-11.284, -1.595, 11.967], [-1.612, 1.595, 11.967], [-4.836, 1.595, 11.967], [-8.06, 1.595, 11.967], [-11.284, 1.595, 11.967], [-3.224, 3.191, 9.49], [-6.448, 3.191, 9.49], [-9.672, 3.191, 9.49], [0.0, 0.0, 9.49], [-3.224, 0.0, 9.49], [-6.448, 0.0, 9.49], [-9.672, 0.0, 9.49], [0.0, 3.191, 9.49], [-4.836, 1.595, 7.0], [-8.06, 1.595, 7.0], [-11.284, 1.595, 7.0], [-1.612, 4.786, 7.0], [-4.836, 4.786, 7.0], [-8.06, -1.595, 7.0], [-11.284, -1.595, 7.0], [-1.612, 1.595, 7.0]]}, "structure_after_dft": {"cell_A": [[0.0, 6.382, 0.0], [-12.896, -3.191, 0.0], [0.0, 0.0, 27.091]], "symbols": ["Pt", "Se", "Se", "Pt", "Se", "Se", "Pt", "Se", "Se", "Pt", "Se", "Se", "Pt", "Se", "Se", "Pt", "Se", "Se", "Pt", "Se", "Se", "In", "In", "In", "In", "In", "In", "In", "In", "In", "In", "In", "In", "In", "In", "In", "In", "In", "In", "In", "In", "In", "In", "In", "In", "In", "In", "In", "In", "In", "In", "In", "In"], "positions_A": [[-17.994, 4.491, 18.794], [-17.99, 6.614, 20.136], [-16.151, 5.558, 17.474], [-14.305, 4.491, 18.793], [-14.307, 6.614, 20.135], [-12.467, 5.558, 17.467], [-16.149, 7.682, 18.802], [-16.149, 9.809, 20.125], [-14.309, 8.748, 17.45], [-10.617, 4.491, 18.795], [-10.625, 6.616, 20.13], [-8.783, 5.558, 17.459], [-12.469, 7.682, 18.798], [-12.463, 9.808, 20.125], [-10.622, 8.749, 17.456], [-6.934, 4.491, 18.8], [-6.941, 6.618, 20.127], [-5.099, 5.558, 17.452], [-8.786, 7.682, 18.795], [-8.778, 9.807, 20.131], [-6.937, 8.749, 17.469], [0.024, -0.145, 14.564], [-3.217, -0.153, 14.568], [-6.463, -0.154, 14.563], [-9.702, -0.169, 14.554], [-0.028, 3.049, 14.539], [-3.229, 3.046, 14.54], [-6.429, 3.044, 14.547], [-9.641, 3.025, 14.558], [-1.612, 4.786, 11.979], [-4.836, 4.786, 11.979], [-8.06, -1.595, 11.979], [-11.284, -1.595, 11.979], [-1.612, 1.595, 11.979], [-4.836, 1.595, 11.979], [-8.06, 1.595, 11.979], [-11.284, 1.595, 11.979], [-3.224, 3.191, 9.427], [-6.448, 3.191, 9.427], [-9.672, 3.191, 9.427], [0.0, 0.0, 9.427], [-3.224, 0.0, 9.427], [-6.448, 0.0, 9.427], [-9.672, 0.0, 9.427], [0.0, 3.191, 9.427], [-4.836, 1.595, 6.914], [-8.06, 1.595, 6.914], [-11.284, 1.595, 6.914], [-1.612, 4.786, 6.914], [-4.836, 4.786, 6.914], [-8.06, -1.595, 6.914], [-11.284, -1.595, 6.914], [-1.612, 1.595, 6.914]]}}, {"contact_thickness": "5 planes", "contact_strains": [0.0043, -0.006], "area_A2": 82.29, "weight": 0.5, "values": {"electron_barrier_eV": null, "hole_barrier_eV": null, "work_function_of_slab_underside_eV": 3.968, "vacuum_level_change_on_adding_sheet_eV": 0.777, "rigid_work_of_separation_J_per_m2": 0.541, "spacing_between_outer_planes_A": 2.896}, "largest_force_eV_per_A": 0.011, "structure_from_learned_potential": {"cell_A": [[0.0, 6.382, 0.0], [-12.896, -3.191, 0.0], [0.0, 0.0, 29.609]], "symbols": ["Pt", "Se", "Se", "Pt", "Se", "Se", "Pt", "Se", "Se", "Pt", "Se", "Se", "Pt", "Se", "Se", "Pt", "Se", "Se", "Pt", "Se", "Se", "In", "In", "In", "In", "In", "In", "In", "In", "In", "In", "In", "In", "In", "In", "In", "In", "In", "In", "In", "In", "In", "In", "In", "In", "In", "In", "In", "In", "In", "In", "In", "In", "In", "In", "In", "In", "In", "In", "In", "In"], "positions_A": [[-20.459, 1.419, 21.265], [-20.469, 3.542, 22.609], [-18.625, 2.49, 19.938], [-16.774, 1.42, 21.268], [-16.783, 3.545, 22.607], [-14.943, 2.489, 19.924], [-18.628, 4.611, 21.269], [-18.619, 6.736, 22.608], [-16.78, 5.68, 19.938], [-13.092, 1.421, 21.264], [-13.097, 3.546, 22.601], [-11.253, 2.489, 19.919], [-14.941, 4.61, 21.263], [-14.933, 6.732, 22.607], [-13.096, 5.679, 19.943], [-9.413, 1.421, 21.266], [-9.41, 3.547, 22.602], [-7.566, 2.488, 19.927], [-11.252, 4.61, 21.262], [-11.254, 6.732, 22.607], [-9.412, 5.68, 19.944], [0.008, -0.115, 17.023], [-3.206, -0.123, 17.04], [-6.435, -0.12, 17.047], [-9.668, -0.109, 17.05], [-0.002, 3.088, 17.047], [-3.23, 3.075, 17.043], [-6.457, 3.065, 17.039], [-9.674, 3.07, 17.026], [-1.612, 4.786, 14.493], [-4.836, 4.786, 14.493], [-8.06, -1.595, 14.493], [-11.284, -1.595, 14.493], [-1.612, 1.595, 14.493], [-4.836, 1.595, 14.493], [-8.06, 1.595, 14.493], [-11.284, 1.595, 14.493], [-3.224, 3.191, 11.975], [-6.448, 3.191, 11.975], [-9.672, 3.191, 11.975], [0.0, 0.0, 11.975], [-3.224, 0.0, 11.975], [-6.448, 0.0, 11.975], [-9.672, 0.0, 11.975], [0.0, 3.191, 11.975], [-4.836, 1.595, 9.489], [-8.06, 1.595, 9.489], [-11.284, 1.595, 9.489], [-1.612, 4.786, 9.489], [-4.836, 4.786, 9.489], [-8.06, -1.595, 9.489], [-11.284, -1.595, 9.489], [-1.612, 1.595, 9.489], [-6.448, 0.0, 7.0], [-9.672, 0.0, 7.0], [-12.896, 0.0, 7.0], [-3.224, 3.191, 7.0], [-6.448, 3.191, 7.0], [-9.672, 3.191, 7.0], [-12.896, -3.191, 7.0], [-3.224, 0.0, 7.0]]}, "structure_after_dft": {"cell_A": [[0.0, 6.382, 0.0], [-12.896, -3.191, 0.0], [0.0, 0.0, 29.609]], "symbols": ["Pt", "Se", "Se", "Pt", "Se", "Se", "Pt", "Se", "Se", "Pt", "Se", "Se", "Pt", "Se", "Se", "Pt", "Se", "Se", "Pt", "Se", "Se", "In", "In", "In", "In", "In", "In", "In", "In", "In", "In", "In", "In", "In", "In", "In", "In", "In", "In", "In", "In", "In", "In", "In", "In", "In", "In", "In", "In", "In", "In", "In", "In", "In", "In", "In", "In", "In", "In", "In", "In"], "positions_A": [[-20.46, 1.414, 21.241], [-20.471, 3.539, 22.581], [-18.623, 2.484, 19.912], [-16.775, 1.416, 21.247], [-16.786, 3.543, 22.577], [-14.94, 2.482, 19.901], [-18.63, 4.606, 21.247], [-18.619, 6.733, 22.577], [-16.781, 5.675, 19.915], [-13.094, 1.416, 21.248], [-13.098, 3.545, 22.571], [-11.254, 2.481, 19.895], [-14.944, 4.605, 21.242], [-14.936, 6.729, 22.582], [-13.098, 5.675, 19.92], [-9.416, 1.415, 21.248], [-9.41, 3.544, 22.571], [-7.568, 2.482, 19.902], [-11.254, 4.604, 21.238], [-11.256, 6.727, 22.582], [-9.412, 5.675, 19.919], [0.004, -0.113, 17.017], [-3.233, -0.117, 17.016], [-6.472, -0.112, 17.011], [-9.698, -0.097, 17.002], [-0.011, 3.093, 17.003], [-3.219, 3.078, 17.016], [-6.438, 3.071, 17.022], [-9.663, 3.078, 17.019], [-1.612, 4.786, 14.513], [-4.836, 4.786, 14.513], [-8.06, -1.595, 14.513], [-11.284, -1.595, 14.513], [-1.612, 1.595, 14.513], [-4.836, 1.595, 14.513], [-8.06, 1.595, 14.513], [-11.284, 1.595, 14.513], [-3.224, 3.191, 11.984], [-6.448, 3.191, 11.984], [-9.672, 3.191, 11.984], [0.0, 0.0, 11.984], [-3.224, 0.0, 11.984], [-6.448, 0.0, 11.984], [-9.672, 0.0, 11.984], [0.0, 3.191, 11.984], [-4.836, 1.595, 9.5], [-8.06, 1.595, 9.5], [-11.284, 1.595, 9.5], [-1.612, 4.786, 9.5], [-4.836, 4.786, 9.5], [-8.06, -1.595, 9.5], [-11.284, -1.595, 9.5], [-1.612, 1.595, 9.5], [-6.448, 0.0, 7.05], [-9.672, 0.0, 7.05], [-12.896, 0.0, 7.05], [-3.224, 3.191, 7.05], [-6.448, 3.191, 7.05], [-9.672, 3.191, 7.05], [-12.896, -3.191, 7.05], [-3.224, 0.0, 7.05]]}}], "notes_on_the_results": {"why_null": "Values of electron_barrier_eV and hole_barrier_eV that aren't known to be sound are left out."}, "run_times": ["starting structure from the learned potential PET-MAD, 2 runs (53 to 61 atoms): 25 to 34 s each on 16 vCPUs (AMD EPYC, Intel Xeon).", "r²SCAN+rVV10 relaxation in our DFT code, 2 runs (53 to 61 atoms): 239 to 242 s each on 16 vCPUs (AMD EPYC, Intel Xeon).", "r²SCAN+rVV10 single point in our DFT code, 2 runs (53 to 61 atoms): 138 to 143 s each on 16 vCPUs (AMD EPYC).", "r²SCAN+rVV10 single points on the whole and its two parts in our DFT code, 2 runs (53 to 61 atoms): 109 to 217 s each on 16 vCPUs (AMD EPYC, Intel Xeon).", "single point in r²SCAN+rVV10, in our DFT code, 2 runs (32 to 40 atoms): 69 to 74 s each on 8 vCPUs (AMD EPYC, Intel Xeon)."]}